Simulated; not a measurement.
{"formula": "CsIrTeO6", "space_group": "Imma", "property": "Bader charges", "method": {"name": "r²SCAN, with Bader's analysis of the density", "program": "our DFT code", "known_error": "In our tests on over 100 crystals, our DFT code's and VASP's mean charges of an element differed by 0.01 e in the median, and by about 0.3 e at most, in perchlorates, where our DFT code's match a calculation with all the electrons."}, "notes": ["Sites are numbered by element in the order of the structure's list, and are given only where an element's atoms differ by 0.05 e or more.", "A Bader charge is not an oxidation state: in a salt it's usually smaller, and in an alloy it also counts how the atoms share the space.", "Our own script averages the atoms' charges, and gives any maximum of the density on a bond between two like atoms of a non-metal or metalloid to those atoms.", "The values leave out spin–orbit coupling.", "The remaining notes are on the crystal's structure and ground state.", "The magnetic orders were compared without spin–orbit coupling, which is strong on Ir, and can change which is lowest.", "r²SCAN can choose the wrong magnetic order, or give one to a crystal that really has none."], "caution": "The crystal's structure or ground state is in some doubt; see the notes after the results.", "values": {"mean_charges_e": {"Cs": 0.92, "Ir": 2.16, "Te": 3.42, "O": -1.08}, "charges_of_unlike_sites_e": {"O1": -0.88, "O2": -1.24, "O3": -1.09}, "mean_basin_volumes_Å3": {"Cs": 33.0, "Ir": 11.2, "Te": 8.7, "O": 13.1}}, "structure": {"cell": {"a": 7.121, "b": 7.274, "c": 10.141}, "sites": [["Cs", "4e", 0, 0.25, 0.6238], ["Ir", "4c", 0.25, 0.25, 0.25], ["Te", "4a", 0, 0, 0], ["O", "4e", 0, 0.25, 0.3165], ["O", "4e", 0, 0.25, 0.9309], ["O", "16j", 0.1975, 0.0496, 0.1244]], "relaxed_in": "r²SCAN", "starting_structure": "a calculated one from the Alexandria database"}, "ground_state": {"method": "r²SCAN", "program": "our DFT code", "energy_above_hull_meV_per_atom": 3, "magnetic_order": "antiferromagnetic"}, "notes_on_the_results": {"notes": ["The remaining notes are on the crystal's structure and ground state.", "The ground state's band edges weren't searched for again with spin–orbit coupling, so its gap with that may be too wide.", "Without a U, the gap in r²SCAN of a compound with moments on an open d shell can be several times too narrow.", "By the formula's charges, its Ir has four 5d electrons, and in an octahedron spin–orbit coupling usually leaves such an ion with no moment (J = 0). So the real crystal may well have no moments on Ir, and no order of them. In our tests K₂OsBr₆ and Ba₂YIrO₆ kept their moments even with the coupling, though both are really non-magnetic (Warzanowski et al., doi:10.1103/PhysRevB.108.125120, 2023; and Hammerath et al., arXiv:1707.06027, 2017)."]}, "run_times": {"this_property": ["Our DFT code, r²SCAN single point with Bader charges (36 atoms, 72 k-points, spin-polarised): 40 s on 16 vCPUs (AMD EPYC)."]}}